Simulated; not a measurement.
{"material": "amorphous Ge₃₀Sb₁₆As₈Te₄₆", "family": "selector and phase-change alloys", "design": {"base": "Te", "second": "As", "second_percent": 8, "third": "Sb", "third_percent": 16, "fourth": "Ge", "fourth_percent": 30}, "nominal_atomic_percent": {"As": 8.0, "Ge": 30.0, "Sb": 16.0, "Te": 46.0}, "method": "One cell of this glass, which learned potentials quenched from the melt and DFT then relaxed. One cell's values scatter about the glass's. The melts were cooled under a load, which was chosen to bring six trial glasses near their measured densities. So fast a quench leaves more disorder than a real glass has, and the composition may really crystallise or unmix. VASP then calculated the cells in r²SCAN+rVV10 at one k-point, without spin. A cell counts as relaxed if no force is over 0.15 eV/Å. A learned potential proposes how the ions follow a strain or a field, and directions in which it slides are pinned. That can leave one cell's modulus a fifth too high. The moduli are Voigt's averages, an upper bound. Neighbours are counted within 0.4 Å of the sum of their covalent radii but not across four-membered rings, and their means are over the atoms. The mean bond length averages each kind of bond's median. The formation energy is from the elements' crystals and molecules, whose runs had their own cutoff and k-meshes, with no correction. The electrons' responses are plain r²SCAN's. The spectrum is of independent electrons on a finer mesh, with the empty bands raised by HSE06's shift. Tauc's line is fitted where α is 100,000 to 400,000 per cm. The index is at 1550 nm, from that spectrum alone. The index leaves out the defects' absorption, below the Tauc gap or under 0.25 eV in r²SCAN. A nearly gapless cell's index can be a fifth from the others'.", "check_against_measurements": {"summary": "Against measurements on chalcogenide films and glasses, this method's mean error, and its root-mean-square error in a change, were: density 3% low and 4% (32 cases, and 1 with no value); Young's modulus 14% low and 20% (32 cases); index 7% high and 11% (18 cases); dielectric constant κ 4% high and 24% (8 cases, and 2 with no value); Tauc gap 22% low and 29% (27 cases). Over amorphous materials of all sorts, they were 1% high and 2% for 50 bond lengths, and 1% high and 13% for 53 coordination numbers. Between like materials the Tauc gap did no better than predicting no change. There were too few cases to judge dielectric constant κ. No formation energy or thermal conductivity was compared.", "properties": {"density": {"bar": "met", "least_change_taken_as_resolved": "10%"}, "Young's modulus": {"bar": "missed, with an error in a change of 20%, against a bar of 13% and 44% for predicting no change", "least_change_taken_as_resolved": "22%"}, "refractive index": {"bar": "missed, with an error in a change of 11%, against a bar of 3.5% and 22% for predicting no change", "least_change_taken_as_resolved": "13%"}, "mean bond length": {"bar": "missed, with an error in a change of 2.7% among films, against a bar of 2% and 22% for predicting no change", "least_change_taken_as_resolved": "4%"}, "mean coordination number": {"bar": "missed, with an error in a change of 13% (15% among films), against a bar of 10% and 69% for predicting no change", "least_change_taken_as_resolved": "17%"}}, "failed": {"Tauc gap, between like materials": "an error in a change of 29%, against a bar of 9% and 24% for predicting no change"}}, "atoms_in_the_cell": {"As": 8, "Ge": 30, "Sb": 16, "Te": 46}, "density_g_per_cm3": 5.499, "youngs_modulus_gpa": 20.909, "mean_coordination": 2.86, "mean_bond_length_angstrom": 2.725, "formation_energy_ev_per_atom": 0.058, "static_dielectric_constant": 29.687, "refractive_index": 4.654, "tauc_gap_ev": 0.702, "bulk_modulus_gpa": 19.366, "shear_modulus_gpa": 7.92, "electronic_dielectric_constant": 16.674, "hse06_gap_between_levels_at_gamma_ev": 0.978, "failures": [], "structure_from_the_learned_potential": {"cubic_cell_side_angstrom": 14.598, "positions_angstrom": {"As": [[3.438, 10.658, 3.283], [7.106, 6.496, 1.239], [9.126, 6.454, 12.329], [5.091, 12.101, 4.394], [13.306, 8.075, 13.636], [6.681, 4.016, 3.366], [5.84, 13.343, 2.414], [13.033, 7.81, 6.522]], "Ge": [[6.501, 7.863, 8.219], [10.974, 12.597, 3.54], [5.766, 6.405, 4.766], [3.17, 2.94, 6.51], [4.767, 14.023, 9.936], [5.278, 5.255, 0.102], [7.9, 7.825, 4.79], [0.29, 12.078, 6.76], [0.668, 7.174, 9.951], [7.293, 13.908, 9.907], [14.125, 10.489, 9.588], [7.831, 14.327, 3.43], [8.124, 3.539, 12.326], [1.105, 5.224, 14.068], [0.464, 6.271, 5.608], [13.826, 10.297, 3.654], [2.169, 1.272, 14.076], [14.478, 6.397, 12.241], [7.97, 10.787, 11.536], [6.447, 6.974, 10.934], [7.328, 1.944, 4.404], [4.923, 12.464, 14.507], [1.288, 14.329, 10.349], [8.042, 7.84, 14.031], [10.084, 13.232, 12.889], [1.533, 13.898, 7.878], [13.481, 2.123, 12.478], [10.308, 0.247, 6.658], [2.815, 6.601, 6.531], [11.306, 9.424, 13.011]], "Sb": [[14.341, 4.72, 1.73], [0.223, 10.28, 13.932], [5.213, 2.878, 1.384], [3.736, 14.326, 3.756], [3.93, 4.992, 8.421], [11.004, 2.465, 3.337], [11.74, 9.961, 5.331], [10.943, 6.032, 6.251], [3.892, 10.452, 9.3], [13.184, 2.667, 7.465], [14.072, 0.336, 1.651], [8.792, 4.425, 1.756], [10.895, 5.219, 14.035], [12.479, 6.948, 1.273], [10.188, 1.182, 9.768], [12.547, 2.659, 0.828]], "Te": [[9.889, 8.577, 10.985], [10.871, 3.788, 8.819], [13.537, 1.013, 9.912], [1.399, 9.457, 11.389], [6.48, 5.204, 7.166], [1.24, 1.136, 5.985], [7.353, 13.414, 12.549], [7.606, 10.005, 3.309], [6.002, 8.881, 12.792], [0.237, 14.16, 13.565], [12.26, 0.207, 4.639], [7.685, 2.208, 0.114], [0.441, 4.674, 8.169], [7.462, 2.135, 10.066], [9.685, 9.628, 0.464], [5.259, 1.187, 5.822], [2.596, 12.279, 1.331], [2.875, 4.742, 4.49], [10.228, 12.278, 10.345], [4.559, 0.434, 13.566], [12.753, 8.092, 9.136], [10.061, 6.816, 3.668], [12.722, 11.502, 12.284], [3.248, 1.548, 9.856], [12.506, 4.753, 11.748], [4.593, 8.579, 6.137], [8.983, 8.453, 7.108], [1.838, 3.317, 12.452], [9.08, 2.634, 6.152], [5.299, 9.188, 2.04], [3.888, 7.32, 10.151], [1.788, 2.031, 1.943], [12.703, 11.388, 1.567], [9.694, 14.023, 1.66], [10.66, 1.348, 12.6], [8.563, 13.052, 5.592], [1.21, 9.785, 7.44], [0.505, 8.128, 3.119], [12.843, 4.222, 4.742], [6.77, 10.843, 9.093], [3.131, 6.735, 0.261], [12.302, 11.922, 7.242], [3.641, 12.244, 11.561], [5.599, 4.613, 12.173], [0.697, 12.389, 4.255], [3.971, 12.882, 7.615]]}}, "structure_relaxed_by_dft": {"cubic_cell_side_angstrom": 14.736, "positions_angstrom": {"As": [[3.452, 10.757, 3.174], [7.056, 6.553, 1.323], [9.095, 6.364, 12.576], [5.131, 12.191, 4.312], [13.392, 8.047, 13.749], [6.644, 4.015, 3.509], [5.855, 13.598, 2.443], [13.221, 7.984, 6.471]], "Ge": [[6.674, 8.03, 8.312], [11.11, 12.772, 3.53], [5.865, 6.534, 4.824], [3.363, 2.852, 6.66], [4.839, 14.152, 10.086], [5.246, 5.265, 0.226], [7.945, 8.082, 4.735], [0.368, 12.127, 6.737], [0.572, 7.239, 10.003], [7.436, 13.934, 9.992], [14.37, 10.629, 9.615], [7.913, 14.467, 3.494], [8.094, 3.639, 12.509], [1.064, 5.254, 14.177], [0.645, 6.045, 5.925], [13.89, 10.536, 3.463], [2.198, 1.271, 14.181], [14.524, 6.373, 12.308], [8.176, 10.83, 11.654], [6.395, 6.914, 11.046], [7.408, 1.93, 4.493], [5.03, 12.627, 0.031], [1.261, 14.433, 10.429], [7.982, 7.842, 14.173], [10.219, 13.349, 12.937], [1.541, 13.968, 7.944], [13.492, 2.165, 12.631], [10.447, 0.173, 6.711], [3.034, 6.516, 6.779], [11.353, 9.295, 13.027]], "Sb": [[14.545, 4.802, 1.782], [0.133, 10.248, 13.913], [5.234, 2.872, 1.498], [3.745, 14.445, 3.873], [4.315, 4.903, 8.568], [11.151, 2.518, 3.426], [11.89, 10.107, 5.273], [10.954, 6.331, 6.319], [3.986, 10.613, 9.434], [13.313, 2.717, 7.553], [14.203, 0.378, 1.687], [8.773, 4.458, 1.87], [10.934, 5.341, 14.312], [12.758, 7.105, 1.395], [10.13, 1.313, 9.853], [12.672, 2.756, 0.915]], "Te": [[9.997, 8.287, 11.03], [11.008, 3.846, 8.865], [13.701, 1.093, 10.011], [1.431, 9.474, 11.457], [6.802, 5.395, 7.203], [1.323, 1.157, 6.098], [7.45, 13.5, 12.665], [7.683, 10.204, 3.154], [5.987, 8.89, 12.842], [0.198, 14.318, 13.759], [12.431, 0.227, 4.673], [7.698, 2.24, 0.246], [0.5, 4.667, 8.316], [7.461, 2.258, 10.263], [9.718, 9.607, 0.365], [5.364, 1.027, 5.917], [2.608, 12.408, 1.269], [3.01, 4.736, 4.678], [10.285, 12.4, 10.366], [4.619, 0.431, 13.708], [12.857, 8.33, 9.084], [10.149, 7.045, 3.706], [12.765, 11.359, 12.224], [3.258, 1.51, 9.997], [12.434, 4.778, 11.946], [4.703, 8.613, 6.296], [9.037, 8.824, 7.031], [1.791, 3.33, 12.569], [9.162, 2.543, 6.29], [5.365, 9.385, 1.91], [3.854, 7.231, 10.179], [1.847, 2.018, 1.928], [12.717, 11.739, 1.458], [9.77, 14.206, 1.693], [10.709, 1.353, 12.661], [8.661, 13.166, 5.643], [1.327, 9.859, 7.51], [0.479, 8.45, 2.751], [12.816, 4.454, 4.812], [6.889, 11.089, 9.238], [3.098, 6.755, 0.301], [12.528, 12.009, 7.259], [3.6, 12.385, 11.663], [5.551, 4.598, 12.453], [0.739, 12.504, 4.226], [4.02, 12.976, 7.729]]}}, "run_times": ["melt and quench on a learned NEP in LAMMPS, and an anneal on PET-MAD-S 1.6, 6 runs (100 atoms): 952 to 1,288 s each on 4 vCPUs (Intel Xeon).", "r²SCAN+rVV10 relaxation in VASP, 6 runs (100 atoms): 384 to 2,692 s each on 16 vCPUs (AMD EPYC, Intel Xeon).", "r²SCAN response to a field in VASP, with no result, 2 runs: 97 to 98 s each on 16 vCPUs (AMD EPYC).", "r²SCAN+rVV10 elastic constants in VASP, 6 runs (100 atoms): 564 to 1,400 s each on 16 vCPUs (AMD EPYC, Intel Xeon).", "HSE06 levels in VASP, 4 runs (100 atoms): 175 to 285 s each on 16 vCPUs (AMD EPYC, Intel Xeon).", "r²SCAN optical spectrum in VASP, 4 runs (100 atoms): 346 to 753 s each on 16 vCPUs (AMD EPYC, Intel Xeon).", "r²SCAN response to a field in VASP, 2 runs (100 atoms): 1,489 to 4,175 s each on 16 vCPUs (AMD EPYC, Intel Xeon).", "r²SCAN+rVV10 force constants in VASP, 2 runs (100 atoms): 583 to 1,769 s each on 16 vCPUs (AMD EPYC, Intel Xeon)."]}